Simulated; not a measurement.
{"formula": "SrMoO4", "space_group": "I4_1/a", "property": "point defect", "of": {"defect": "F on O's site"}, "method": {"name": "HSE06 supercell at one k-point, with the atoms held where r²SCAN left them after a search in PBEsol, and corrected for its size", "program": "VASP 6.6.1, with our DFT code for the band gap and the permittivities, and pydefect 0.10.1 for the correction", "known_error": "Twenty donors' levels were 0.13 eV from measured ones on average, but the eight deeper than 0.1 eV were 0.3 off and the worst 1.2."}, "notes": ["Charges from +1 to −1 were calculated, in a supercell of 60 atoms whose images lie 10.4 Å apart. There, at one mean-value k-point, away from Γ, VASP relaxed nine defect structures with PBEsol, and then, with r²SCAN, the best at each charge that the defect held. A relaxation stops, often at its first step in the second functional, once it is predicted to gain under 4 meV more in the first or 8 meV in the second, and that gain is counted. One that runs out of steps may have up to 50 meV left. The size correction (after Kumagai and Oba) uses a static permittivity of 7.9 to 9.9 by axis.", "Only the nearest neighbours are listed, so longer bonds may be left out.", "In such a compound of Mo, HSE06's gap may be too wide as well as too narrow, and the levels' depths err with it.", "The remaining notes are on the crystal's structure and ground state.", "In a wide-gap oxide of Ti, V, Nb, Ta, Mo or W, the gap in r²SCAN is typically 0 to 15% below the measured edge of absorption, by our tests."], "caution": "Some of these results are doubtful; see the notes after them.", "values": {"host_band_gap_eV": 5.25, "stable_charges": [1, 0], "transition_levels": [{"charges": "+1/0", "above_valence_band_eV": 3.65, "below_conduction_band_eV": 1.59}]}, "structure": {"origin_choice": 2, "cell": {"a": 5.411, "c": 11.984}, "sites": [["Sr", "4a", 0, 0.25, 0.125], ["Mo", "4b", 0, 0.25, 0.625], ["O", "16f", 0.1379, 0.0137, 0.7065]], "relaxed_in": "r²SCAN", "starting_structure": "a measured one from the Crystallography Open Database"}, "ground_state": {"method": "r²SCAN", "program": "our DFT code", "energy_above_hull_meV_per_atom": 0, "magnetic_order": "none"}, "notes_on_the_results": {"notes": ["VASP then ran HSE06 on two of the defect's structures and on the perfect cell, with the atoms held. Those are the states that were stable in r²SCAN or might become so, and the hybrid hasn't tested any other charge. The valence-band top is the perfect cell's highest level, moved by r²SCAN's step from its k-point to the true top, and the gap of 5.2 eV is HSE06's by our DFT code.", "As the Fermi level rises through the gap, the defect's charge goes from +1 to 0. (+1/0) lies 3.65 eV above the valence-band top and 1.59 eV below the conduction-band bottom. No negative state was found to be stable in the gap.", "Counting from the valence-band top, the study from r²SCAN's energies, in the same gap, has (+1/0) at 3.76 eV.", "At a charge of +1, it has 1 Mo at 1.94 Å and 2 Sr at 2.59 Å, where O had 1 Mo at 1.77 Å and 2 Sr at 2.58 to 2.61 Å. At a charge of 0, with one unpaired electron and 83% of the atoms' spin on one Mo, it has 1 Mo at 2.05 Å and 2 Sr at 2.63 to 2.70 Å, where O had 1 Mo at 1.77 Å and 2 Sr at 2.58 to 2.61 Å.", "At a charge of +1, HSE06 leaves a force of 0.7 eV/Å, net of any in the perfect cell, on an atom, so that state might gain up to some tenths of an eV by relaxing.", "The remaining notes are on the crystal's structure and ground state.", "Learned potentials relaxed some other structures of this formula and put them higher, and DFT didn't calculate them, so one may still be lower."]}, "run_times": {"this_property": ["Our DFT code, r²SCAN single point (12 atoms, 75 k-points): 3 s on 4 vCPUs (AMD EPYC).", "Our DFT code, HSE06 single point with band energies (12 atoms, 32 k-points, bands at 1 k-point): 15 s on 16 vCPUs (AMD EPYC).", "Our DFT code, r²SCAN single point with band energies (12 atoms, 128 k-points, bands at 4 k-points): 11 s on 4 vCPUs (AMD EPYC).", "Our DFT code, r²SCAN DFPT Γ-point phonons, permittivity and Born charges with their ground state (12 atoms, 75 k-points, 75-point k-mesh for the density and further k-points of its own for the field's response): 11 s on 16 vCPUs (AMD EPYC).", "pydefect, finite-size charge corrections, 9 runs: 2 s each on 4 vCPUs, summing to 18 s.", "Its runs, timed or not, include those on the perfect crystal, and the semilocal search for the defect's structures."]}}